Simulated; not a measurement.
{"series": "Ions by the loss of Cp from MCp(CO)(thf), in the gas", "what_changes": "the central atom, M", "about": "These values are gathered from the members' own records, and the series may have further members that aren't given here. A pair of members is compared in the methods that have both. The methods disagree on it if two put it in opposite orders, each by more than any stated margin, and it's otherwise too close to tell if one is within that margin. Signs are counted likewise. A percentage is null where the mean size is within the margin. Agreement between methods doesn't show that they're right.", "quantities": [{"quantity": "the threshold at 0 K of dissociative attachment, with the electron on what is lost, in eV", "methods_and_checks": ["A threshold is the least energy that an electron has to bring for the parts at rest, with no barrier or resonance calculated, and a negative one means that the step gives out energy. Single points in PySCF, in a triple-zeta basis with diffuse functions (quadruple zeta for CCSD(T)), on ωB97X-D3(BJ) structures, with a shared spin–orbit shift and, unless the value is vertical, zero-point energy. A member may never have been made. Each ion has the lowest form that any start reached. Other isomers weren't searched for, and may lie lower. Thresholds of attachment aren't checked against measurements."], "members": [{"member": "e⁻ + CoCp(CO)(thf) → Co(CO)(thf) + Cp⁻", "note": "The methods disagree on the spin of CoCp(CO)(thf): the singlet is lower in B2GP-PLYP-D3(BJ), by up to 0.58 eV. The relaxed CoCp(CO)(thf) is taken as the triplet in every method. In the reference determinant of B2GP-PLYP-D3(BJ), CoCp(CO)(thf) is a mixture of spins (⟨S²⟩ is 2.51, against 2.00 for a pure triplet), which makes B2GP-PLYP-D3(BJ) less sure. Its own record has more doubts.", "ωB97M-V": 1.27, "PBE0-D3(BJ)": 1.27, "r²SCAN-D4": 1.2, "B2GP-PLYP-D3(BJ)": 1.09}, {"member": "e⁻ + RhCp(CO)(thf) → Rh(CO)(thf) + Cp⁻", "ωB97M-V": 1.07, "PBE0-D3(BJ)": 1.09, "r²SCAN-D4": 1.22, "B2GP-PLYP-D3(BJ)": 1.24}, {"member": "e⁻ + IrCp(CO)(thf) → Ir(CO)(thf) + Cp⁻", "ωB97M-V": 1.1, "PBE0-D3(BJ)": 1.12, "r²SCAN-D4": 1.07, "B2GP-PLYP-D3(BJ)": 1.2}], "agreement": {"margin": 0.05, "all methods": {"on_each_member's_sign": {"agree": 3, "disagree": 0}, "on_each_pair's_order": {"agree": 0, "disagree": 2, "too_close_to_tell": 1}}, "PBE0-D3(BJ) against ωB97M-V": {"on_each_member's_sign": {"agree": 3, "disagree": 0}, "on_each_pair's_order": {"agree": 2, "disagree": 0, "too_close_to_tell": 1}, "mean_difference": 0.0133, "mean_absolute_difference_as_percent_of_the_mean_size": 1.2, "mean_absolute_difference_in_changes_between_members_as_percent_of_their_mean_size": 10.0}, "r²SCAN-D4 against ωB97M-V": {"on_each_member's_sign": {"agree": 3, "disagree": 0}, "on_each_pair's_order": {"agree": 1, "disagree": 0, "too_close_to_tell": 2}, "mean_difference": 0.0167, "mean_absolute_difference_as_percent_of_the_mean_size": 7.3, "mean_absolute_difference_in_changes_between_members_as_percent_of_their_mean_size": 110.0}, "B2GP-PLYP-D3(BJ) against ωB97M-V": {"on_each_member's_sign": {"agree": 3, "disagree": 0}, "on_each_pair's_order": {"agree": 0, "disagree": 2, "too_close_to_tell": 1}, "mean_difference": 0.03, "mean_absolute_difference_as_percent_of_the_mean_size": 13.1, "mean_absolute_difference_in_changes_between_members_as_percent_of_their_mean_size": 175.0}}}, {"quantity": "the threshold at 0 K of dissociative ionisation, in eV", "methods_and_checks": ["A threshold is the least energy that an electron has to bring for the parts at rest, with no barrier or resonance calculated, and a negative one means that the step gives out energy. Single points in PySCF, in a triple-zeta basis with diffuse functions (quadruple zeta for CCSD(T)), on ωB97X-D3(BJ) structures, with a shared spin–orbit shift and, unless the value is vertical, zero-point energy. A member may never have been made. Each ion has the lowest form that any start reached. Other isomers weren't searched for, and may lie lower. The check that follows covers only the members that are marked as within it. On 16 measured thresholds of dissociative ionisation (of halomethanes, three hydrides and three carbonyls), ωB97M-V is off by a mean of 0.25 eV (2.1%), which passes the limit of 3% that was set beforehand, as do its trends."], "members": [{"member": "e⁻ + CoCp(CO)(thf) → Co(CO)(thf)⁺ + Cp + 2 e⁻", "note": "The methods disagree on the spin of CoCp(CO)(thf): the singlet is lower in B2GP-PLYP-D3(BJ), by up to 0.58 eV. The relaxed CoCp(CO)(thf) is taken as the triplet in every method. The double hybrid lies 0.61 eV outside the other functionals' range for this value. Either side may be wrong, as where one determinant describes a species badly. Its own record has more doubts.", "ωB97M-V": 8.54, "PBE0-D3(BJ)": 8.57, "r²SCAN-D4": 8.86, "B2GP-PLYP-D3(BJ)": 7.93}, {"member": "e⁻ + RhCp(CO)(thf) → Rh(CO)(thf)⁺ + Cp + 2 e⁻", "note": "The singlet of Rh(CO)(thf)⁺ lies too close to its triplet to be sure of its spin.", "ωB97M-V": 9.4, "PBE0-D3(BJ)": 9.43, "r²SCAN-D4": 9.66, "B2GP-PLYP-D3(BJ)": 9.94}, {"member": "e⁻ + IrCp(CO)(thf) → Ir(CO)(thf)⁺ + Cp + 2 e⁻", "ωB97M-V": 9.98, "PBE0-D3(BJ)": 10.03, "r²SCAN-D4": 10.07, "B2GP-PLYP-D3(BJ)": 10.46}], "agreement": {"margin": 0.05, "all methods": {"on_each_member's_sign": {"agree": 3, "disagree": 0}, "on_each_pair's_order": {"agree": 3, "disagree": 0}}, "PBE0-D3(BJ) against ωB97M-V": {"on_each_member's_sign": {"agree": 3, "disagree": 0}, "on_each_pair's_order": {"agree": 3, "disagree": 0}, "mean_difference": 0.0367, "mean_absolute_difference_as_percent_of_the_mean_size": 0.4, "mean_absolute_difference_in_changes_between_members_as_percent_of_their_mean_size": 1.4}, "r²SCAN-D4 against ωB97M-V": {"on_each_member's_sign": {"agree": 3, "disagree": 0}, "on_each_pair's_order": {"agree": 3, "disagree": 0}, "mean_difference": 0.223, "mean_absolute_difference_as_percent_of_the_mean_size": 2.4, "mean_absolute_difference_in_changes_between_members_as_percent_of_their_mean_size": 16.0}, "B2GP-PLYP-D3(BJ) against ωB97M-V": {"on_each_member's_sign": {"agree": 3, "disagree": 0}, "on_each_pair's_order": {"agree": 3, "disagree": 0}, "mean_difference": 0.137, "mean_absolute_difference_as_percent_of_the_mean_size": 5.8, "mean_absolute_difference_in_changes_between_members_as_percent_of_their_mean_size": 79.9}}}, {"quantity": "the threshold at 0 K of dissociative attachment, with the electron on what remains, in eV", "methods_and_checks": ["A threshold is the least energy that an electron has to bring for the parts at rest, with no barrier or resonance calculated, and a negative one means that the step gives out energy. Single points in PySCF, in a triple-zeta basis with diffuse functions (quadruple zeta for CCSD(T)), on ωB97X-D3(BJ) structures, with a shared spin–orbit shift and, unless the value is vertical, zero-point energy. A member may never have been made. Each ion has the lowest form that any start reached. Other isomers weren't searched for, and may lie lower. Thresholds of attachment aren't checked against measurements."], "members": [{"member": "e⁻ + CoCp(CO)(thf) → Co(CO)(thf)⁻ (as loosely held pieces) + Cp", "note": "Co(CO)(thf)⁻ has 1 stretched or broken Co–O bond (5.65 Å). Without the long bond, its pieces are CCoO (Hirshfeld charge -0.89) and C4H8O (Hirshfeld charge -0.11). So this value isn't comparable with an intact ion's. The methods disagree on the spin of CoCp(CO)(thf): the singlet is lower in B2GP-PLYP-D3(BJ), by up to 0.58 eV. The relaxed CoCp(CO)(thf) is taken as the triplet in every method. In the reference determinant of B2GP-PLYP-D3(BJ), CoCp(CO)(thf) is a mixture of spins (⟨S²⟩ is 2.51, against 2.00 for a pure triplet), which makes B2GP-PLYP-D3(BJ) less sure. Its own record has more doubts.", "ωB97M-V": 3.43, "PBE0-D3(BJ)": 3.2, "r²SCAN-D4": 3.05, "B2GP-PLYP-D3(BJ)": 2.66}, {"member": "e⁻ + RhCp(CO)(thf) → Rh(CO)(thf)⁻ + Cp", "ωB97M-V": 2.28, "PBE0-D3(BJ)": 2.02, "r²SCAN-D4": 1.89, "B2GP-PLYP-D3(BJ)": 1.8}, {"member": "e⁻ + IrCp(CO)(thf) → Ir(CO)(thf)⁻ + Cp", "ωB97M-V": 2.58, "PBE0-D3(BJ)": 2.29, "r²SCAN-D4": 2.07, "B2GP-PLYP-D3(BJ)": 2.14}], "agreement": {"margin": 0.05, "all methods": {"on_each_member's_sign": {"agree": 3, "disagree": 0}, "on_each_pair's_order": {"agree": 3, "disagree": 0}}, "PBE0-D3(BJ) against ωB97M-V": {"on_each_member's_sign": {"agree": 3, "disagree": 0}, "on_each_pair's_order": {"agree": 3, "disagree": 0}, "mean_difference": -0.26, "mean_absolute_difference_as_percent_of_the_mean_size": 9.4, "mean_absolute_difference_in_changes_between_members_as_percent_of_their_mean_size": 5.2}, "r²SCAN-D4 against ωB97M-V": {"on_each_member's_sign": {"agree": 3, "disagree": 0}, "on_each_pair's_order": {"agree": 3, "disagree": 0}, "mean_difference": -0.427, "mean_absolute_difference_as_percent_of_the_mean_size": 15.4, "mean_absolute_difference_in_changes_between_members_as_percent_of_their_mean_size": 11.3}, "B2GP-PLYP-D3(BJ) against ωB97M-V": {"on_each_member's_sign": {"agree": 3, "disagree": 0}, "on_each_pair's_order": {"agree": 3, "disagree": 0}, "mean_difference": -0.563, "mean_absolute_difference_as_percent_of_the_mean_size": 20.4, "mean_absolute_difference_in_changes_between_members_as_percent_of_their_mean_size": 28.7}}}]}